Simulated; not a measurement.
{"formula": "LiBaCeBr6", "space_group": "P-31c", "property": "magnetic ordering temperature, exchange couplings and magnons", "method": {"name": "r²SCAN+U (U = 1 eV on Ce) fit to collinear orders' energies, with a classical Monte Carlo", "program": "The DFT code and UppASD 6.0.2", "known_error": "Our tests had too few crystals with such spins to give its error."}, "notes": ["These values belong to the calculated collinear order, which may well not be the real one, and another order would have others.", "The couplings are from the energies of collinear orders, with the relaxed crystal held. 9 runs were made, in cells of up to 36 atoms. The k-meshes have 8 to 32 points.", "The remaining notes are on the crystal's structure and ground state.", "In our tests on UO₂, CeO₂ and CeF₃, the gap in r²SCAN+U was about 1 to 3 eV too narrow (against the measured gaps in Chen and Kaltsoyannis, J. Phys. Chem. C 126, 11426, 2022; Lukens et al., Chemical Science, 2023; and Itoh et al., Journal of Luminescence, 2009).", "r²SCAN+U can choose the wrong magnetic order, or give one to a crystal that really has none."], "caution": "Some of these results are doubtful; see the notes after them.", "values": {"curie_temperature_K": null}, "structure": {"cell": {"a": 7.309, "c": 14.013}, "sites": [["Li", "2c", "1/3", "2/3", 0.25], ["Ba", "2b", 0, 0, 0], ["Ce", "2d", "2/3", "1/3", 0.25], ["Br", "12i", 0.0146, 0.3682, 0.1339]], "relaxed_in": "r²SCAN+U (U = 1 eV on Ce)", "starting_structure": "a calculated one from the Alexandria database"}, "ground_state": {"method": "r²SCAN+U", "program": "dft", "energy_above_hull_meV_per_atom": 45, "magnetic_order": "ferromagnetic", "kind_of_order_is_decided_in_this_method": false}, "notes_on_the_results": {"notes": ["The fit is too poor for any of the figures below to be given as a value. Such a misfit comes from couplings of more than two spins, from orbitals that are filled differently in different orders, or from longer couplings than could be fitted.", "They are fitted to E = −Σ J e·e over pairs of unit vectors, so a positive J favours parallel spins. There are 2 couplings, out to 8.2 Å, which take in those of longer bonds. Of the couplings, 1 is too small to tell from none, and taken as none. The fit misses the energies by 0.00 meV per spin, where those energies span 0.00 meV per spin. The spins are Ce 1.0 μB, by the orders' net moments. Spin–orbit coupling is left out, and the functional describes the f moments of Ce badly, so what follows may be far from the truth.", "No coupling reaches 0.01 meV, so its spins are as good as free, and there are no values.", "The remaining notes are on the crystal's structure and ground state.", "The magnetic order is undecided, since the lowest states are too close to rank with confidence. The spins lie 7.3 Å or more apart and hardly couple, so they would be paramagnetic at all but the lowest temperatures."]}, "run_times": {"this_property": ["r²SCAN+U single point, 2 runs (18 atoms, 32 k-points, spin-polarised): 79 s to 1.7 min each on 4 vCPUs (Intel Xeon).", "r²SCAN+U single point, 7 runs (36 atoms, spin-polarised): from 37 s (8 k-points) to 1.7 min (16 k-points) on 16 vCPUs (Intel Xeon), summing to 8.8 min.", "Together these used 2.6 vCPU-hours."]}}